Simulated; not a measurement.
{"formula": "K2Sm2IrO7", "space_group": "R-3c", "property": "Bader charges", "method": {"name": "r²SCAN, with Bader's analysis of the density", "program": "our DFT code", "known_error": "In our tests on ten compounds of lanthanides with 4f in the core, our DFT code's charge on the lanthanide was 0.03 to 0.08 e higher than VASP's, and no other element's differed by more."}, "notes": ["Sites are numbered by element in the order of the structure's list, and are given only where an element's atoms differ by 0.05 e or more.", "A Bader charge is not an oxidation state: in a salt it's usually smaller, and in an alloy it also counts how the atoms share the space.", "Our own script averages the atoms' charges, and gives any maximum of the density on a bond between two like atoms of a non-metal or metalloid to those atoms.", "The values leave out spin–orbit coupling.", "The remaining notes are on the crystal's structure and ground state.", "Sm is calculated as trivalent, with its 4f electrons held in the core, so their moment and levels are left out. Its PAW file is pslibrary's, regenerated with an added f projector that was set by agreement with VASP.", "Sm's empty 4f level may really lie below the conduction band, and narrow the gap.", "The ground state's values with spin–orbit coupling are our DFT code's without it, plus the changes that VASP finds in r²SCAN, since our DFT code can't add it with our PAW files that hold 4f electrons in the core.", "The magnetic orders were compared without spin–orbit coupling, which is strong on Ir, and can change which is lowest.", "r²SCAN can choose the wrong magnetic order, or give one to a crystal that really has none."], "caution": "The crystal's structure or ground state is in some doubt; see the notes after the results.", "structure": {"cell": {"a": 5.635, "c": 37.738}, "sites": [["K", "12c", 0, 0, 0.0869], ["Sm", "12c", 0, 0, 0.191], ["Ir", "6b", 0, 0, 0], ["O", "6a", 0, 0, 0.25], ["O", "36f", 0.0121, 0.4226, 0.1938]], "relaxed_in": "r²SCAN", "starting_structure": "a calculated one from the Materials Project"}, "values": {"mean_charges_e": {"K": 0.84, "Sm": 2.18, "Ir": 2.22, "O": -1.18}, "charges_of_unlike_sites_e": {"O1": -1.38, "O2": -1.15}, "mean_basin_volumes_Å3": {"K": 17.3, "Sm": 15.6, "Ir": 10.3, "O": 13.8}}, "ground_state": {"method": "r²SCAN", "program": "our DFT code", "energy_above_hull_meV_per_atom": 0, "magnetic_order_without_4f_moments": "antiferromagnetic"}, "notes_on_the_results": {"notes": ["The remaining notes are on the crystal's structure and ground state.", "Without a U, the gap in r²SCAN of a compound with moments on an open d shell can be several times too narrow."]}, "run_times": {"this_property": ["Our DFT code, r²SCAN single point with Bader charges (48 atoms, 72 k-points, spin-polarised): 2.1 min on 16 vCPUs (AMD EPYC)."]}}